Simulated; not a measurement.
{"formula": "Sr2PtRuO6", "space_group": "C2/m", "property": "lattice thermal conductivity", "of": {"temperature_K": 600}, "method": {"name": "the phonons' Boltzmann equation with three-phonon, four-phonon and isotope scattering but none by electrons or spins, and wave-like tunnelling between branches, on forces from r²SCAN", "program": "The DFT code, phono3py 4.13 and FourPhonon 1.3, with our own scripts for the force constants", "known_error": "In our test of r²SCAN near 300 K on 7 crystals with such strongly damped phonons, it was typically a factor of 1.4 from the measured value, and mostly too low. None of those was a metal or a magnet, or held hydrogen."}, "notes": ["The crystal is taken as perfectly ordered, and any mixing of its elements on one kind of site, as in a solid solution, would usually lower the conductivity, and greatly if their masses differ widely.", "The conductivity is a mean over directions, for the perfect lattice as it is at 0 K, whether or not that survives to this temperature.", "The force constants were fitted to the forces in 142 randomly displaced supercells, without the long-range forces of Born charges, which need a gap.", "The forces are those of the ferrimagnetic state that was calculated, at 0 K. Heat that the spins carry is left out, and so is their scattering of phonons. That scattering would lower the lattice's part, above all where the spins are disordered.", "In r²SCAN the crystal has no gap, or one of under 0.1 eV. Heat that electrons carry, which is most of a good metal's, is left out, and so is their scattering of phonons. In our test, InAs, InSb and black phosphorus, whose calculated gaps are under 0.1 eV, came within 13% of their measured conductivities. Cu, TiC and θ-TaN came within 15% of the lattice's part in published calculations that have that scattering, but W was 4 times as high. Al was about 2 to 3.5 times as high as published even without it. TiN, HfN, TaC and NbC, which were checked for their high values, were 4 to 9 times as high as published lattice parts.", "The strongest bonds set the cubic forces' share, which says little of a loosely held atom.", "The carriers' medians are weighted by the heat that each mode carries, and that of the free path needn't be the product of the other two. These medians follow whichever modes still carry the heat, so more scattering can raise them.", "Branches are counted from the lowest at each wavevector.", "The phonons' mesh has 990 wavevectors, and a listed mode's share of the heat is that of all its equivalent wavevectors together. The modes nearest Γ also stand for the longer waves that the mesh misses, so their shares, and those of the lowest frequencies, depend on the mesh.", "Tunnelling between branches is in the conductivity, and is left out of the shares of the heat and of the medians.", "An element's sites are numbered in the order in which the structure lists them.", "The heat capacity and the diffusivity too are the vibrations' alone.", "The supercells' electrons are smeared by 0.2 eV, which weakens any anomaly that comes from the Fermi surface.", "Wavevectors q are in the reciprocal axes of the conventional cell.", "The values leave out spin–orbit coupling.", "The remaining notes are on the crystal's structure and ground state.", "Without a U, r²SCAN can turn an insulating oxide or halide with moments into a metal.", "The magnetic orders were compared without spin–orbit coupling, which is strong on Ru, and can change which is lowest.", "r²SCAN can give a metal moments that are too large, or that the real one lacks, and can choose the wrong order."], "caution": "Some of these results are doubtful; see the notes after them.", "values": {"conductivity_W_per_m_K": 2.8, "conductivity_by_axis_W_per_m_K": {"a": 2.0, "b": 2.8, "c": 3.5}, "principal_conductivities_W_per_m_K": [2.0, 2.8, 3.7], "isotopically_pure_conductivity_W_per_m_K": 2.8, "conductivity_in_100_nm_grains_W_per_m_K": 2.2, "conductivity_by_axis_within_one_100_nm_grain_W_per_m_K": {"a": 1.5, "b": 2.3, "c": 2.6}, "frequency_below_which_heat_is_carried_in_100_nm_grains_cm-1": {"50%": 63, "90%": 197}, "percent_of_heat_by_the_lowest_three_branches_in_100_nm_grains": 76, "lattice_thermal_diffusivity_mm2_per_s": 0.98, "isochoric_heat_capacity_MJ_per_m3_K": 2.87, "heat_carriers": {"median_free_path_nm": 18, "median_speed_km_per_s": 3.0, "median_lifetime_ps": 5.6, "percent_of_heat_capacity_that_carries_half_the_heat": 0.61}, "frequency_below_which_heat_is_carried_cm-1": {"50%": 53, "90%": 150}, "percent_of_heat_by_frequency_cm-1": {"0 to 50": 46, "50 to 100": 35, "100 to 150": 8, "150 to 200": 3, "200 to 250": 1, "250 to 300": 1, "over 300": 5}, "percent_of_heat_by_branch": {"1": 26, "2": 28, "3": 27, "4": 3, "5": 2, "6": 2, "7 to 30": 13}, "modes_that_carry_the_most_heat": [{"branch": 3, "at": "q = (1/5, 0, 0)", "equivalent_wavevectors": 2, "frequency_cm-1": 32, "speed_km_per_s": 4.7, "lifetime_ps": 37, "percent_of_heat": 3.6}, {"branch": 2, "at": "q = (1/5, 0, −1/11)", "equivalent_wavevectors": 2, "frequency_cm-1": 22, "speed_km_per_s": 4.1, "lifetime_ps": 47, "percent_of_heat": 3.5}, {"branch": 3, "at": "q = (0, 0, 1/11)", "equivalent_wavevectors": 2, "frequency_cm-1": 40, "speed_km_per_s": 6.2, "lifetime_ps": 18, "percent_of_heat": 3.0}, {"branch": 3, "at": "q = (0, 1/9, 0)", "equivalent_wavevectors": 2, "frequency_cm-1": 41, "speed_km_per_s": 5.8, "lifetime_ps": 13, "percent_of_heat": 2.1}, {"branch": 3, "at": "q = (1/5, 1/9, −1/11)", "equivalent_wavevectors": 4, "frequency_cm-1": 53, "speed_km_per_s": 5.6, "lifetime_ps": 8.4, "percent_of_heat": 2.0}, {"branch": 3, "at": "q = (1/5, 0, −1/11)", "equivalent_wavevectors": 2, "frequency_cm-1": 35, "speed_km_per_s": 4.5, "lifetime_ps": 19, "percent_of_heat": 1.8}, {"branch": 2, "at": "q = (1/5, 0, 0)", "equivalent_wavevectors": 2, "frequency_cm-1": 19, "speed_km_per_s": 3.5, "lifetime_ps": 32, "percent_of_heat": 1.8}, {"branch": 3, "at": "q = (0, 1/9, 1/11)", "equivalent_wavevectors": 4, "frequency_cm-1": 60, "speed_km_per_s": 5.9, "lifetime_ps": 6.0, "percent_of_heat": 1.7}], "heat_capacity_weighted_anharmonic_linewidth_percent_of_frequency": 4.9, "cubic_forces_at_classical_thermal_displacements_percent_of_harmonic": 24, "four_phonon_percent_of_heat_carrying_phonons_scattering": 15, "tunnelling_percent_of_conductivity": 13}, "structure": {"cell": {"a": 10.792, "b": 5.365, "c": 4.941, "beta": 108.81}, "sites": [["Sr", "4i", 0.2308, 0, 0.7129], ["Pt", "2a", 0, 0, 0], ["Ru", "2d", 0, 0.5, 0.5], ["O", "4i", 0.3267, 0, 0.2339], ["O", "8j", 0.0708, 0.2475, 0.2984]], "relaxed_in": "r²SCAN", "starting_structure": "a calculated one from the Alexandria database"}, "ground_state": {"method": "r²SCAN", "program": "dft", "energy_above_hull_meV_per_atom": 57, "magnetic_order": "ferrimagnetic", "kind_of_order_is_decided_in_this_method": false}, "notes_on_the_results": {"notes": ["The direction of the lowest principal value lies 2° from a.", "The conductivity would be 16% higher without four-phonon scattering, and unchanged in the relaxation-time approximation.", "Our own correction for the longest sound waves, which phono3py's mesh samples poorly, gives 13% of the conductivity.", "The grains' walls are taken to scatter every phonon. The conductivity in grains includes 0.36 W/(m K) of tunnelling, which was calculated again with the walls' scattering added to the modes' widths. The values by axis within one grain include tunnelling.", "Tunnelling isn't calculated again for the mean values without four-phonon scattering and with one isotope of each element, but is held at 0.36 W/(m K).", "By the fitted force constants, the lowest optical mode at Γ is 106 cm⁻¹, moving the atoms mostly along b, with 68% of its kinetic energy on Sr and 20% on Pt; and the lowest mode of the waves that double the cell, at the zone-boundary point q = (1, 0, 0), is 36 cm⁻¹, moving the atoms mostly along b, with 74% of its kinetic energy on Sr and 26% on O (25% on O2). Under 40 cm⁻¹ the fit can be off by tens of cm⁻¹, and can hide a weak instability. A mode can be low because its atoms are heavy, so these shares needn't show which atom is held most loosely.", "At 600 K its phonons are strongly damped. Heat then also shifts their frequencies, which is left out, and can change the value by a third or more.", "A separate calculation of its harmonic spectrum, by frozen waves, found no imaginary mode at its own wavevectors.", "The remaining notes are on the crystal's structure and ground state.", "The magnetic order is undecided, since the lowest states are too close to rank with confidence."]}, "run_times": {"this_property": ["Drawing of randomly displaced supercells: 1 s on 4 vCPUs (Intel Xeon).", "r²SCAN single point, 146 runs (spin-polarised): from 18 s (30 atoms, 40 k-points) to 91 s (50 atoms, 72 k-points) on 16 vCPUs, summing to 91 min.", "phono3py and FourPhonon, phonon Boltzmann transport with three-phonon scattering and randomly sampled four-phonon processes, after a fit of force constants to given forces (10 atoms, 990 three-phonon q-points): 6.6 min on 16 vCPUs (AMD EPYC).", "Together these used 26 vCPU-hours."]}}